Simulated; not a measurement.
{"material": "amorphous Ta₆₀Nb₃₃Zr₇ oxide", "nominal_atomic_percent": {"Nb": 9.52, "O": 71.14, "Ta": 17.32, "Zr": 2.02}, "how_its_cells_were_made": "The learned potential PET-MAD-S 1.6 cooled 6 melts of about 102 atoms (starting temperature 4000 to 4500 K) at 87 to 99 K/ps, with its pressure corrected to DFT's, to 45% of their starting temperature, and then to 300 K in a few ps. VASP, in r²SCAN+rVV10 without spin, then relaxed each glass's atoms and volume at 0 K. Springs kept the hot anions from pairing. So fast a quench leaves more disorder than a real glass has, and the composition may really crystallise or unmix.", "cell": "Number 2 of 6. One cell's values scatter about the glass's.", "atoms_in_the_cell": {"Nb": 10, "O": 74, "Ta": 18, "Zr": 2}, "structure": {"method": "A learned potential's quench, last relaxed in r²SCAN+rVV10 by our DFT code.", "cubic_cell_side_angstrom": 11.35, "positions_angstrom": {"Nb": [[2.54, 3.45, 5.23], [4.2, 1.27, 8.37], [7.38, 9.96, 3.93], [4.87, 6.76, 11.17], [6.78, 11.33, 6.96], [9.83, 3.99, 2.98], [8.79, 3.01, 5.99], [1.03, 6.67, 4.32], [1.08, 4.39, 9.89], [9.01, 10.33, 0.5]], "O": [[2.17, 7.88, 5.03], [2.72, 1.56, 7.33], [1.96, 4.28, 0.23], [2.62, 4.57, 8.95], [8.18, 5.12, 9.89], [9.49, 7.22, 8.59], [5.48, 11.05, 8.53], [2.65, 10.12, 8.22], [7.23, 10.87, 11.09], [2.95, 0.18, 2.09], [5.66, 9.11, 3.87], [4.58, 9.97, 11.08], [7.1, 7.75, 8.57], [3.71, 1.74, 4.66], [0.8, 11.15, 6.34], [10.23, 9.37, 7.14], [7.46, 9.62, 6.06], [0.11, 5.93, 9.67], [8.64, 3.92, 1.6], [4.37, 6.75, 4.21], [7.2, 10.52, 2.18], [3.05, 10.46, 4.56], [0.11, 9.14, 9.5], [8.75, 4.34, 7.33], [3.65, 6.43, 7.49], [6.38, 0.14, 4.92], [0.34, 0.4, 8.65], [6.22, 5.25, 7.65], [10.73, 6.89, 5.15], [2.2, 2.58, 2.82], [5.34, 1.31, 6.66], [8.27, 6.95, 6.39], [8.01, 1.26, 6.98], [0.61, 2.75, 8.88], [9.97, 10.16, 2.07], [4.51, 8.21, 9.29], [0.91, 7.44, 2.7], [4.01, 3.91, 6.38], [3.2, 0.86, 9.96], [4.39, 8.86, 6.29], [7.79, 10.17, 8.46], [8.8, 0.94, 1.43], [9.57, 6.0, 2.84], [3.19, 8.62, 2.52], [6.95, 3.07, 5.44], [5.2, 5.85, 1.49], [10.78, 2.3, 2.21], [0.25, 7.55, 0.36], [7.1, 5.87, 3.97], [3.01, 7.18, 0.11], [2.08, 5.06, 4.36], [10.32, 11.13, 10.85], [9.11, 8.61, 11.0], [4.92, 3.82, 3.84], [1.47, 8.11, 7.46], [9.35, 2.31, 4.11], [10.89, 3.42, 11.1], [10.35, 2.14, 6.65], [0.25, 4.56, 2.48], [1.86, 9.9, 0.35], [4.9, 0.96, 0.72], [1.29, 1.87, 5.06], [6.31, 7.89, 11.21], [9.32, 1.98, 9.8], [9.32, 4.58, 4.85], [6.35, 1.72, 2.9], [7.03, 2.47, 0.03], [4.8, 2.92, 8.81], [4.98, 5.48, 9.92], [1.32, 3.67, 6.58], [1.1, 1.49, 0.25], [0.44, 0.12, 3.37], [8.92, 11.13, 4.31], [8.42, 8.36, 3.9]], "Ta": [[5.63, 2.0, 4.64], [9.97, 0.61, 3.0], [10.59, 7.69, 10.13], [4.39, 4.8, 8.04], [8.9, 6.61, 4.44], [2.25, 0.6, 3.75], [3.88, 8.73, 4.33], [8.53, 8.7, 7.42], [5.41, 5.53, 3.35], [7.9, 5.88, 8.17], [1.87, 8.23, 1.15], [3.4, 8.34, 7.76], [1.07, 3.08, 1.46], [3.36, 11.21, 0.2], [11.08, 1.45, 10.19], [6.69, 1.0, 1.13], [0.77, 1.66, 7.02], [0.76, 9.87, 7.75]], "Zr": [[8.68, 3.49, 10.95], [6.22, 9.39, 9.81]]}}, "density": {"method": "The volume that VASP's r²SCAN+rVV10 gave after the learned potential's quench.", "known_error": "It was 4% from the measured density (root mean square) in 45 oxide glasses and dense films.", "g_per_cm3": 6.31}, "thermal_conductivity": {"method": "Calculated by the harmonic theory of Allen and Feldman, in r²SCAN+rVV10 without spin, by our plane-wave PAW DFT code. That relaxed the cell's atoms again at its volume, to 0.003 eV/Å, and found its force constants by perturbation theory, at 500 eV and Γ. They were interpolated to 4×4×4 wavevectors, with the long-ranged forces of the Born charges. A mode's diffusivity sums its couplings to the others by the heat flux, and we gave that sum's delta function a Gaussian's standard deviation of 1.1 meV, which is four spacings of the lower half of the modes. The modes have Bose–Einstein statistics, and the structure is frozen at every temperature. Anharmonicity, the long free paths of sound waves, any electrons' heat and a film's interfaces are left out.", "known_error": "It usually reads low, and it failed its check on films. For about 55 bulk oxide glasses at room temperature, it gave a median 0.8 of the measured value, and 0.65 to 1.1 for eight in ten. About a quarter of those were measured as diffusivities, which we multiplied by our own heat capacities. For 19 oxide and nitride films the median was 0.8 too, but that range was 0.5 to 1.6, and it predicted the changes between one laboratory's films no better than assuming none. In–Zn and In–Ga–Zn oxides read 0.45 to 0.75, and no oxide of Hf or Zr could be checked. Other temperatures are nearly unchecked, and the cold values can be much lower still, as Si₃N₄'s was at 100 K.", "at_300_k_w_per_m_k": 0.71, "along_x_y_and_z_at_300_k_w_per_m_k": [0.739, 0.723, 0.668], "by_temperature_w_per_m_k": {"100 K": 0.376, "150 K": 0.505, "200 K": 0.596, "250 K": 0.661, "300 K": 0.71, "400 K": 0.773, "500 K": 0.811, "600 K": 0.834}}, "dielectric_response": {"method": "Perturbation theory in r²SCAN+rVV10 by our DFT code, on a shifted 2×2×2 mesh, with the ions' part from the harmonic modes at Γ. One soft mode can dominate that part in a cell.", "known_error": "These weren't themselves checked against measurements. In 356 oxide cells both constants were a median 2% above those of a method in VASP, whose static constant erred by about 25% against measured oxides. That one was 1.6 to 1.8 times too high for five of nine films with much La or Zr, and only 0.4 to 0.6 of the four highest measured constants, those of Nb₂O₅, SrTa₂O₆, LaLuO₃ and a bismuth borate.", "electronic_dielectric_constant": 4.41, "static_dielectric_constant": 20.7, "mean_born_charges_e": {"Nb": 5.82, "O": -2.54, "Ta": 6.57, "Zr": 5.58}}, "run_times": ["r²SCAN+rVV10 relaxation, perturbation theory with a field and Allen–Feldman sums in our DFT code (104 atoms): 639 s on 16 vCPUs (AMD EPYC)."]}